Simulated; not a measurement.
{"formula": "BiZnO3", "space_group": "P-1", "property": "a calculation that gave no result", "of": {"calculation": "a search for hops corrected in HSE06", "settings": {"ion": "Zn", "by": "vacancy", "directions": 1}}, "method": {"name": "a search for hops corrected in HSE06, for the crystal as relaxed in r²SCAN", "program": "dft"}, "notes": ["The remaining notes are on the crystal's structure and ground state.", "The gap of an oxide of Zn, Cd, In or tetravalent Sn in r²SCAN is often half the real one."], "structure": {"cell": {"a": 5.495, "b": 5.685, "c": 7.997, "alpha": 91.88, "beta": 90.45, "gamma": 93.77}, "sites": [["Bi", "2i", 0.0096, 0.4442, 0.2133], ["Bi", "2i", 0.4919, 0.9465, 0.2765], ["Zn", "1a", 0, 0, 0], ["Zn", "1b", 0, 0, 0.5], ["Zn", "1e", 0.5, 0.5, 0], ["Zn", "1h", 0.5, 0.5, 0.5], ["O", "2i", 0.1114, 0.9082, 0.7275], ["O", "2i", 0.1657, 0.6957, 0.0391], ["O", "2i", 0.1938, 0.6559, 0.3975], ["O", "2i", 0.2814, 0.2384, 0.0989], ["O", "2i", 0.3395, 0.4503, 0.7558], ["O", "2i", 0.3434, 0.1665, 0.4741]], "relaxed_in": "r²SCAN", "starting_structure": "a calculated one from the Alexandria database"}, "ground_state": {"method": "r²SCAN", "program": "dft", "energy_above_hull_meV_per_atom": 70, "magnetic_order": "none"}, "notes_on_the_results": {"notes": ["No barrier is given for Zn by vacancies, since HSE06's saddle wasn't reached in 10 steps. The search ran in the learned potential PET-MAD, in a supercell of 80 atoms that repeats every 10.9 Å, with the crystal's lattice held. The vacancy is made by removing Zn²⁺, against a uniform background charge. The lattice is r²SCAN's, and HSE06's own could give another barrier. r²SCAN by the DFT code ran first, and put the saddle that seems to limit the path at 1.91 eV above one form of the vacancy, which needn't be the lowest in r²SCAN, with no correction for the cell's size. That isn't HSE06's value. In PET-MAD the perfect supercell is slightly unstable: relaxed from small random shifts, its atoms end up to 0.28 Å from their sites, and its energy falls by 0.7 meV per atom, or 0.06 eV in all. The hops are those of the distorted supercell, with one of each kind standing for the rest. As the potential relaxes it, without DFT, the vacancy is lowest at Zn1. It is 0.67 eV higher at Zn2, 0.74 eV higher at Zn3 and 0.85 eV higher at Zn4. Energies are counted from the vacancy's lowest form, and the potential's values, with the same correction for the cell's size, are in brackets. Those values and all of the potential's other figures below come from structures that the potential relaxed and DFT didn't. The vacancy's hop calculated in HSE06 is one from Zn2 to Zn4, of 3.82 Å along [110], with its saddle at 1.74 eV (2.01). DFT's steps broke off before they had settled the saddle at 1.74 eV, so that energy is only the last step's, and is no result. The potential's own energies, on structures that it relaxed and DFT didn't, give 2.01 eV. Taken as they stand, DFT's give a path along [110] at 1.74 eV, which includes +0.07 eV for the cell's size, from structures that the potential relaxed and DFT didn't. That figure comes from a run that broke down, so it is no result. In the supercell the potential has 1.95 eV for the saddle that limits its own easiest path, and on the same structures, with no atom moved, a second potential, PET-OMat, has 2.09 eV."]}, "run_times": {"this_calculation": ["HSE06 single point, 14 runs: from 30 s to 79 s (both of those: 79 atoms, 1 k-point, charged cell) on 16 vCPUs, summing to 11 min.", "r²SCAN single point, 5 runs: from 16 s (20 atoms, 24 k-points) to 46 s (79 atoms, 1 k-point, charged cell) on 4 vCPUs (Intel Xeon), summing to 2.9 min.", "The learned potential PET-MAD, relaxations and nudged elastic bands for a vacancy's hops, then single points of the smaller cell in PET-OMat (79 atoms, at least 7 paths, minima and saddles relaxed again with 319 atoms): 33 min on 16 vCPUs (Intel Xeon).", "The learned potential PET-MAD, finite-difference Hessian to precondition DFT's steps, 2 runs (79 atoms): 63 to 68 s each on 4 vCPUs (Intel Xeon).", "Together these used 12 vCPU-hours."]}}